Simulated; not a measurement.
{"formula": "Ta4FeB", "space_group": "P4/mcc", "property": "orbital make-up of the electronic states", "method": {"name": "r²SCAN, with Löwdin's projections of the states", "program": "our DFT code", "known_error": "In our tests on 61 crystals, our DFT code and VASP agreed within 0.05 eV on a centre and 1 point on a share nine times in ten, but another choice of orbitals often changes a share by 10 to 60% of itself, and typically moves a centre by 0.1 eV, or by 0.3 for an early metal's d and 0.7 for a metal's p."}, "notes": ["Our DFT code projects the states on free atoms' orbitals, made orthogonal by Löwdin's method, and our own script averages over energy, so counts and shares are approximate.", "A shell's centre is the mean energy of the middle 80% of its filled states, over all its element's atoms, and its marks are the means around their 10% and 90% points. Its count includes its share of the bonds, so a formally empty shell has one too.", "Energies are from the Fermi level, and states are counted down to −12 eV, or −17 for Ta 5d and B 2p. A shell may have gaps between its marks, so its centre is a mean and needn't be a level. Weight in a distant band can pull a mark far out, and the centre too.", "Densities of states are of both spins, and are converged to about 5%, except beside narrow peaks and in dips. Those at the Fermi level are averaged over about 0.1 eV, so beside a steep edge they take in its tail.", "The rest of the states lies in shells that aren't named, such as most elements' outer s, or in no orbital, as between the atoms. Most metals' empty p shells aren't projected on, so their neighbours' counts and shares take in part of that weight.", "These states are calculated without spin–orbit coupling, which would split Ta 5d.", "The remaining notes are on the crystal's structure and ground state.", "r²SCAN puts the magnetic metals Cr, Fe and Co too low in energy beside many of their compounds, so one that has been made can seem unstable, most of all where that element is among its competing phases.", "r²SCAN can give a metal moments that are too large, or that the real one lacks, and can choose the wrong order."], "structure": {"cell": {"a": 5.993, "c": 4.913}, "sites": [["Ta", "8m", 0.1744, 0.3491, 0], ["Fe", "2a", 0, 0, 0.25], ["B", "2c", 0.5, 0.5, 0.25]], "relaxed_in": "r²SCAN", "starting_structure": "a guess, made by putting other elements into a structure that a learned potential had relaxed, and scaling its cell"}, "values": {"filled_shells": {"Ta 5d": {"electrons_per_atom": 4.0, "centre_eV": -2.31, "lower_mark_eV": -5.0, "upper_mark_eV": -0.5}, "Fe 3d": {"electrons_per_atom": 6.7, "centre_eV": -2.47, "lower_mark_eV": -4.1, "upper_mark_eV": -0.7}, "B 2p": {"electrons_per_atom": 2.6, "centre_eV": -3.38, "lower_mark_eV": -6.6, "upper_mark_eV": -1.1}}, "states_at_the_fermi_level_per_eV_per_atom": 0.49, "mean_states_per_eV_per_atom_in_ranges_from_the_fermi_level": {"−1.5 to 0 eV": 0.89, "−0.3 to 0 eV": 0.62, "0 to 0.3 eV": 0.56, "0 to 1.5 eV": 0.68}, "shares_at_the_fermi_level_percent": {"Ta 5d": 66, "Fe 3d": 19, "B 2p": 4, "the rest": 11}, "states_at_the_fermi_level_per_eV_per_atom_of_its_element": {"Ta 5d": 0.49, "Fe 3d": 0.56, "B 2p": 0.13}}, "ground_state": {"method": "r²SCAN", "program": "our DFT code", "energy_above_hull_meV_per_atom": 86, "magnetic_order": "antiferromagnetic"}, "notes_on_the_results": {"notes": ["Within 1.5 eV of the Fermi level the density of states, per eV and atom and averaged over about 0.1 eV, is highest (1.11) at −1.10 eV. Within 1.5 eV of the Fermi level it is lowest (0.45) at the upper end of that range."]}, "run_times": {"this_property": ["Our DFT code, r²SCAN single point with density of states (24 atoms, 175 k-points, 896-point k-mesh for the density of states, spin-polarised): 68 s on 16 vCPUs (AMD EPYC)."]}}